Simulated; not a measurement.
{"formula": "KRh2SbAs", "space_group": "I4mm", "property": "orbital make-up of the electronic states", "method": {"name": "r²SCAN, with Löwdin's projections of the states", "program": "our DFT code", "known_error": "In our tests on 61 crystals, our DFT code and VASP agreed within 0.05 eV on a centre and 1 point on a share nine times in ten, but another choice of orbitals often changes a share by 10 to 60% of itself, and typically moves a centre by 0.1 eV, or by 0.3 for an early metal's d and 0.7 for a metal's p."}, "notes": ["Our DFT code projects the states on free atoms' orbitals, made orthogonal by Löwdin's method, and our own script averages over energy, so counts and shares are approximate.", "A shell's centre is the mean energy of the middle 80% of its filled states, over all its element's atoms, and its marks are the means around their 10% and 90% points. Its count includes its share of the bonds, so a formally empty shell has one too.", "Energies are from the Fermi level, and states are counted down to −12 eV, or −17 for K 3p, Sb 5s, Sb 5p, As 4s and As 4p. A shell may have gaps between its marks, so its centre is a mean and needn't be a level. Weight in a distant band can pull a mark far out, and the centre too.", "Densities of states are of both spins, and are converged to about 5%, except beside narrow peaks and in dips. Those at the Fermi level are averaged over about 0.1 eV, so beside a steep edge they take in its tail.", "The empty d shell of K isn't projected on, though those of Ca, Sr and Ba are. So the other atoms' figures take in part of that weight, and can read up to about a fifth higher than they would beside one of those three.", "The rest of the states lies in shells that aren't named, such as most elements' outer s, or in no orbital, as between the atoms. Most metals' empty p shells aren't projected on, so their neighbours' counts and shares take in part of that weight.", "These states are calculated without spin–orbit coupling, which would split Sb 5p."], "values": {"filled_shells": {"K 3p": {"electrons_per_atom": 6.0, "centre_eV": -15.44, "lower_mark_eV": -15.5, "upper_mark_eV": -15.4}, "Rh 4d": {"electrons_per_atom": 8.3, "centre_eV": -3.28, "lower_mark_eV": -5.3, "upper_mark_eV": -1.7}, "Sb 5s": {"electrons_per_atom": 1.7, "centre_eV": -10.14, "lower_mark_eV": -10.7, "upper_mark_eV": -5.3}, "Sb 5p": {"electrons_per_atom": 3.5, "centre_eV": -3.61, "lower_mark_eV": -5.4, "upper_mark_eV": -1.2}, "As 4s": {"electrons_per_atom": 1.7, "centre_eV": -11.97, "lower_mark_eV": -12.5, "upper_mark_eV": -6.5}, "As 4p": {"electrons_per_atom": 3.6, "centre_eV": -4.22, "lower_mark_eV": -5.7, "upper_mark_eV": -1.5}}, "states_at_the_fermi_level_per_eV_per_atom": 0.3, "mean_states_per_eV_per_atom_in_ranges_from_the_fermi_level": {"−1.5 to 0 eV": 0.25, "−0.3 to 0 eV": 0.23, "0 to 0.3 eV": 0.46, "0 to 1.5 eV": 0.68}, "shares_at_the_fermi_level_percent": {"Rh 4d": 42, "Sb 5p": 26, "As 4p": 20, "Sb 5s": 1, "the rest": 11}, "states_at_the_fermi_level_per_eV_per_atom_of_its_element": {"Rh 4d": 0.32, "Sb 5s": 0.008, "Sb 5p": 0.39, "As 4s": 0.004, "As 4p": 0.3}}, "structure": {"cell": {"a": 4.074, "c": 14.08}, "sites": [["K", "2a", 0, 0, 0], ["Rh", "4b", 0, 0.5, 0.2271], ["Sb", "2a", 0, 0, 0.3414], ["As", "2a", 0, 0, 0.6356]], "relaxed_in": "r²SCAN", "starting_structure": "a calculated one from the Open Quantum Materials Database"}, "ground_state": {"method": "r²SCAN", "program": "our DFT code", "energy_above_hull_meV_per_atom": 0, "magnetic_order": "none"}, "notes_on_the_results": {"notes": ["Within 1.5 eV of the Fermi level the density of states, per eV and atom and averaged over about 0.1 eV, is highest (1.08) at +0.45 eV. It stays above half of that from +0.23 to +1.43 eV. Within 1.5 eV of the Fermi level it is lowest (0.18) at −0.40 eV."]}, "run_times": {"this_property": ["Our DFT code, r²SCAN single point with density of states (5 atoms, 9×9×9 k-mesh, 17×17×17 k-mesh for the density of states): 13 s on 16 vCPUs (AMD EPYC)."]}}